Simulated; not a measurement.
{"formula": "LiYS2", "space_group": "R-3m", "property": "dielectric response", "method": {"name": "r²SCAN perturbation theory, at 0 K", "program": "dft", "known_error": "In our tests against measurements, in r²SCAN, electronic permittivities of main-group and closed-shell compounds were typically 4% too high (65 crystals), and static ones under 20 were 4% off (85, mostly measured at room temperature)."}, "notes": ["The indices and the reflectance, at normal incidence, hold well below the gap and above the vibrations, and the polarisability is by Clausius and Mossotti's relation. A single permittivity is a mean over directions, and the single index and the reflectance follow from the mean electronic permittivity. The principal indices are listed lowest first, and the birefringence is their spread.", "Tensors have x along a and y in the plane of a and b, and a Born tensor is that of the atom at its site's listed position, with a row for each direction of the field.", "The listed frequencies are harmonic, at Γ and transverse, with each degenerate set given once. Stability away from Γ wasn't calculated.", "The remaining notes are on the crystal's structure and ground state.", "The gap in r²SCAN is typically 20 to 30% too narrow, by our tests."], "caution": "Some of these results are doubtful; see the notes after them.", "values": {"static_permittivity": 18.4, "electronic_permittivity": 5.3, "ionic_permittivity": 13.1, "refractive_index": 2.3, "principal_refractive_indices": [2.17, 2.365, 2.365], "birefringence": 0.195, "reflectance_below_the_gap": 0.155, "electronic_polarisability_Å3_per_formula_unit": 11.5, "static_permittivity_tensor": [[19.9, 0, 0], [0, 19.9, 0], [0, 0, 15.5]], "electronic_permittivity_tensor": [[5.59, 0, 0], [0, 5.59, 0], [0, 0, 4.71]], "born_charges_e": [{"site": "Li", "mean": 1.36, "tensor": [[1.22, 0, 0], [0, 1.22, 0], [0, 0, 1.65]]}, {"site": "Y", "mean": 3.52, "tensor": [[4.1, 0, 0], [0, 4.1, 0], [0, 0, 2.36]]}, {"site": "S", "mean": -2.44, "tensor": [[-2.66, 0, 0], [0, -2.66, 0], [0, 0, -2.0]]}], "infrared_active_frequencies_cm-1": [141, 198, 198, 312], "permittivity_that_each_adds": [1.76, 7.78, 3.58, 0.01], "other_optical_frequencies_cm-1": [215, 285], "highest_polar_longitudinal_frequency_cm-1": 361}, "structure": {"cell": {"a": 3.909, "c": 18.524}, "sites": [["Li", "3a", 0, 0, 0], ["Y", "3b", 0, 0, 0.5], ["S", "6c", 0, 0, 0.2499]], "relaxed_in": "r²SCAN", "starting_structure": "a calculated one from the Materials Project"}, "ground_state": {"method": "r²SCAN", "program": "dft", "energy_above_hull_meV_per_atom": 0, "magnetic_order": "none"}, "notes_on_the_results": {"notes": ["The k-mesh may be coarse for the vibrations. It wasn't refined further, since a small error in their forces would change the static permittivity by under 4%.", "Of the 13.1 that the ions add to the mean permittivity, 7.78 comes from the vibration at 198 cm⁻¹ (kinetic energy 60% S and 36% Y), 3.58 from that at 198 cm⁻¹ (48% Li, 40% S and 12% Y) and 1.76 from that at 141 cm⁻¹ (91% Li). The polar vibrations' mean frequency, weighted by what each adds and taken over inverse squares, is 186 cm⁻¹.", "The lowest optical vibration's kinetic energy is 91% Li, and the highest one's 48% Li, 33% Y and 20% S.", "The structure's symmetry forbids piezoelectricity."]}, "run_times": {"this_property": ["r²SCAN DFPT Γ-point phonons, permittivity and Born charges with their ground state (4 atoms, 108 k-points, further k-points of its own for the field's response): 18 s on 4 vCPUs (AMD EPYC)."]}}